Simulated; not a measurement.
{"formula": "Sr3Zn2In4", "space_group": "C2/m", "property": "surface energy and work function", "of": {"face": "(0 1 0)", "termination": "Sr3Zn2In4, with Sr3Zn2In4 at 2.42 Å beneath it as cut"}, "method": {"name": "r²SCAN on a slab", "program": "dft", "known_error": "In our r²SCAN tests, work functions were 0.2 eV too low on average and up to 0.7 (37 faces of 16 crystals), and five elements' mean surface energies within 21% of measurement; compounds' are untested."}, "notes": ["The surface stress is rough: in our test on one face of a metal, it went from 0.8 to 1.9 N/m with the mesh and the thickness.", "The cut breaks 15.1 Sr–In (3.42 to 3.58 Å), 7.5 Sr–Zn (3.41 to 3.95 Å), 3.8 Zn–In (2.74 Å) and 1.9 In–In (2.91 Å) bonds per nm², for the two new faces together.", "The slab is bare and stoichiometric. A learned potential (PET-OMat) chose its cut and starting positions, from which r²SCAN relaxed it, with its middle held. A reconstruction may have been missed, and no other thickness was tried."], "caution": "The crystal's structure or ground state is in some doubt; see the notes after the results.", "values": {"surface_energy_J_per_m2": 0.86, "work_function_eV": 3.57, "tensile_surface_stress_averaged_over_directions_N_per_m": 0.8, "outer_atoms_move_out_from_slab_middle_A": {"Sr": 0.05, "Zn": -0.13, "In": {"least": 0.05, "greatest": 0.22}}}, "structure": {"cell": {"a": 11.775, "b": 4.848, "c": 9.413, "beta": 106.59}, "sites": [["Sr", "2a", 0, 0, 0], ["Sr", "4i", 0.362, 0, 0.318], ["Zn", "4i", 0.3389, 0, 0.6728], ["In", "4i", 0.095, 0, 0.4149], ["In", "4i", 0.276, 0, 0.9293]], "relaxed_in": "r²SCAN", "starting_structure": "a calculated one from the Alexandria database", "slab": {"atoms": 45, "thickness_A": 12.1, "surface_cell": {"a": 9.41, "b": 11.78, "gamma": 73.4}}}, "ground_state": {"method": "r²SCAN", "program": "dft", "energy_above_hull_meV_per_atom": 27, "magnetic_order": "none"}, "notes_on_the_results": {"notes": ["The remaining notes are on the crystal's structure and ground state.", "Started from a learned potential's guess instead, DFT relaxes the crystal into another form, with space group C2/m and 28.00 Å³ per atom, which is 15 meV per atom lower.", "Another structure of this formula, one from Alexandria in space group C2/m too but with its atoms arranged differently, lies 15 meV per atom below the crystal."]}, "run_times": {"this_property": ["The learned potential PET-OMat, first guess at the structure, which DFT may not use (9 atoms): 8 s on 4 vCPUs (AMD EPYC).", "The learned potential PET-OMat, screening and relaxations of candidate slabs, 3 runs (at most 112 atoms): from 40 s (1 face) to 6.3 min (15 faces) on 16 vCPUs (AMD EPYC), summing to 8.0 min.", "r²SCAN relaxation in a fixed cell, 4 runs (cell with vacuum): from 44 s (45 atoms, 16 k-points, 6 steps) to 2.1 min (54 atoms, 16 k-points, 6 steps) on 16 vCPUs, summing to 4.6 min.", "r²SCAN single point, 8 runs: from 15 s (9 atoms, 1,152 k-points) to 1.8 min (27 atoms, 72 k-points, cell with vacuum) on 16 vCPUs, summing to 7.1 min.", "Together these used 5.3 vCPU-hours.", "These runs were for 4 cuts of its faces together."]}}